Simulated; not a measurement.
{"formula": "CaZr2Zn3", "space_group": "P4/mmm", "property": "electric field gradients and quadrupole couplings", "method": {"name": "r²SCAN", "program": "dft", "known_error": "In our tests on 74 crystals, 83 quadrupole couplings of various elements lay typically 10% from the measured ones, and within 25% four times in five, though small ones can be far off."}, "notes": ["The gradients are for atoms at rest. Vzz is the tensor's principal value of largest size. A coupling is the size of eQVzz/h, for the isotope's tabulated quadrupole moment Q (Stone, IAEA, INDC(NDS)-0833, 2021). A site's number counts its element's sites in the structure's order."], "caution": "Some of these results are doubtful; see the notes after them.", "structure": {"cell": {"a": 3.417, "c": 10.263}, "sites": [["Ca", "1a", 0, 0, 0], ["Zr", "2g", 0, 0, 0.3407], ["Zn", "1d", 0.5, 0.5, 0.5], ["Zn", "2h", 0.5, 0.5, 0.1972]], "relaxed_in": "r²SCAN", "starting_structure": "a calculated one from the Alexandria database"}, "values": {"sites": {"Ca": {"Vzz_1e21_V_per_m2": -2.62, "asymmetry": 0.0, "isotope": "43Ca", "quadrupole_coupling_size_MHz": 2.58, "highest_NQR_line_MHz": 0.554}, "Zr": {"Vzz_1e21_V_per_m2": 4.75, "asymmetry": 0.0, "isotope": "91Zr", "quadrupole_coupling_size_MHz": 20.2, "highest_NQR_line_MHz": 6.07}, "Zn1": {"Vzz_1e21_V_per_m2": 0.29, "asymmetry": 0.0, "Vzz_axis": "along c (towards a neighbouring Zn)", "isotope": "67Zn", "quadrupole_coupling_size_MHz": 0.869, "highest_NQR_line_MHz": 0.261}, "Zn2": {"Vzz_1e21_V_per_m2": 1.75, "asymmetry": 0.0, "Vzz_axis": "along c (towards a neighbouring Zn)", "isotope": "67Zn", "quadrupole_coupling_size_MHz": 5.17, "highest_NQR_line_MHz": 1.55}}}, "ground_state": {"method": "r²SCAN", "program": "dft", "energy_above_hull_meV_per_atom": 36, "magnetic_order": "none"}, "notes_on_the_results": {"notes": ["At Ca and Zr, a coarser mesh of k-points may change the gradient by up to a quarter, or by 0.04 × 10²¹ V/m² where it is small."]}, "run_times": {"this_property": ["r²SCAN single point with electric field gradients (6 atoms, 3,240 k-points): 9 s on 16 vCPUs (AMD EPYC).", "r²SCAN single point with electric field gradients (6 atoms, 1,568 k-points): 16 s on 4 vCPUs (AMD EPYC).", "Together these used 3.5 vCPU-minutes."]}}